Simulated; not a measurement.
{"formula": "Bi2CuS3", "space_group": "P-1", "property": "relaxed structure and formation energy", "method": {"name": "r²SCAN+rVV10", "program": "dft"}, "notes": ["The values with spin–orbit coupling rest on a further run, with no atom moved. All the others leave it out. In our tests on four compounds of Pb, formation energies lay 0.12 eV per atom below measured enthalpies on average without the coupling, and 0.03 below with it.", "The hull is built from a list of measured and predicted phases of these elements, in the same method. Most of those were relaxed by a learned potential and then loosely by DFT, which in a few left the potential's cell as it was.", "In our tests the cohesive energies of 22 transition metals missed by 0.4 eV per atom on average, and a compound carries its elements' errors in proportion.", "Without spin–orbit coupling, which lowers free atoms of Tl, Pb, Bi and Po, the cohesive energy is too high.", "A label such as Bi1 counts that element's sites, in the structure's order.", "The formation energy is relative to rhombohedral Bi, fcc Cu and orthorhombic S₈.", "Our list of phases has no other structure of this formula, so none was compared.", "Its band edges weren't searched for again with spin–orbit coupling, so its gap with that may be too wide. Its two gaps alone don't show whether spin–orbit coupling has inverted the bands.", "r²SCAN+rVV10 puts Cu's and Ag's filled d levels too high, so such a compound's gap is typically 0.6 to 1.1 eV too narrow, and can close."], "caution": "Some of these results are doubtful; see the notes after them.", "values": {"formation_energy_eV_per_atom": -0.251, "energy_above_hull_meV_per_atom": 127, "cohesive_energy_eV_per_atom": 3.33, "band_gap_eV": 0.31, "gap_is_direct": false, "least_direct_gap_eV": 0.67, "density_g_per_cm3": 6.51, "volume_Å3_per_atom": 24.57, "magnetic_order": "none", "formation_energy_with_spin_orbit_eV_per_atom": -0.18, "band_gap_with_spin_orbit_eV": 0.23, "least_direct_gap_with_spin_orbit_eV": 0.51, "dimensions_of_bonding": 3, "is_polar": false, "nearest_neighbours_Å": {"Cu–S": 2.2, "Bi–S": 2.64}, "neighbours": {"Bi1": "4 S (1 at 2.64 and 3 at 2.97 to 3.31 Å), 1 Cu at 2.79 Å and 1 Bi at 3.09 Å [BiS₄, with angles of 75 to 157°; 1 more S at 3.69 Å]", "Bi2 and Bi3": "6 S at 2.65 to 3.13 Å", "Bi4": "4 S at 2.73 to 2.88 Å, 1 Bi at 3.09 Å and 1 Cu at 3.18 Å [BiS₄, with angles of 80 to 166°]", "Cu1": "3 S (1 at 2.20, 1 at 2.24 and 1 at 2.33 Å) and 1 Bi at 2.79 Å [CuS₃Bi, with angles of 72 to 159°]", "Cu2": "3 S (1 at 2.20, 1 at 2.22 and 1 at 2.36 Å) and 1 Bi at 3.18 Å [CuS₃, flat, with angles of 101, 113 and 145°]", "S1 and S6": "1 Cu at 2.22 to 2.36 Å and 4 Bi at 2.73 to 3.13 Å", "S2, S3 and S4": "1 Cu at 2.20 to 2.33 Å and 3 Bi at 2.64 to 3.03 Å", "S5": "1 Cu at 2.20 Å and 3 Bi (1 at 2.65, 1 at 3.01 and 1 at 3.31 Å)"}, "lowest_mixture_of_other_formulas": [{"formula": "Bi2S3", "space_group": "Pnma", "share_of_atoms": 0.833, "formation_energy_eV_per_atom": -0.454, "structure_is_from": "the Materials Project"}, {"formula": "Cu", "share_of_atoms": 0.167}], "energy_above_that_mixture_meV_per_atom": 127}, "structure": {"cell": {"a": 6.75, "b": 7.409, "c": 13.277, "alpha": 91.19, "beta": 85.68, "gamma": 63.19}, "sites": [["Bi", "2i", 0.0912, 0.215, 0.4233], ["Bi", "2i", 0.0567, 0.0388, 0.8323], ["Bi", "2i", 0.2996, 0.4082, 0.9242], ["Bi", "2i", 0.3502, 0.4212, 0.3163], ["Cu", "2i", 0.2426, 0.2022, 0.6138], ["Cu", "2i", 0.3379, 0.124, 0.1438], ["S", "2i", 0.0697, 0.2322, 0.0256], ["S", "2i", 0.0673, 0.371, 0.7692], ["S", "2i", 0.2623, 0.8968, 0.6411], ["S", "2i", 0.2791, 0.4448, 0.534], ["S", "2i", 0.3376, 0.8754, 0.2311], ["S", "2i", 0.4858, 0.6912, 0.8912]], "relaxed_in": "r²SCAN+rVV10", "before_relaxation": {"source": "a calculated one from the Alexandria database", "space_group": "P-1", "cell": {"a": 6.855, "b": 7.583, "c": 13.54, "alpha": 89.01, "beta": 84.59, "gamma": 64.63}, "sites": [["Bi", "2i", 0.0334, 0.2356, 0.4338], ["Bi", "2i", 0.0482, 0.0488, 0.8379], ["Bi", "2i", 0.2995, 0.4143, 0.9248], ["Bi", "2i", 0.331, 0.3905, 0.3022], ["Cu", "2i", 0.2256, 0.2013, 0.6131], ["Cu", "2i", 0.3375, 0.1185, 0.139], ["S", "2i", 0.0653, 0.2362, 0.0238], ["S", "2i", 0.0722, 0.3692, 0.7644], ["S", "2i", 0.2558, 0.9001, 0.6512], ["S", "2i", 0.2879, 0.4208, 0.5197], ["S", "2i", 0.3436, 0.8572, 0.2152], ["S", "2i", 0.4851, 0.7, 0.9029]]}}, "notes_on_the_results": {"notes": ["DFT reaches this structure both by itself and after a learned potential has taken the relaxation's first steps. No distortion of lower symmetry was looked for, except any that an order of spins or orbitals brings, so the crystal may be unstable against one.", "With a gap as narrow as this crystal's, r²SCAN+rVV10 can put the wrong valley lowest, as it does in Ge.", "Through its 4 to 6 S, each Bi shares edges with 1 to 5 Bi and 0 to 2 Cu, and corners with 4 to 8 Bi (Bi–S–Bi 64 to 163°) and 2 to 4 Cu. Through its 3 S, Cu1 shares an edge with 1 Bi, and corners with 7 Bi. Through its 3 S, Cu2 shares edges with 2 Bi, and corners with 7 Bi.", "No moments survive from a start with parallel spins.", "The band gap is indirect, from Γ to the zone-boundary point k = (0.5, 0, 0.5). The least direct gap lies at the zone-boundary point k = (0.5, 0, 0.5). Here k is in the reciprocal axes of the conventional cell."], "on_the_method": {"known_error": "On compounds with a large volume per atom in our tests, it missed measured formation enthalpies by 0.06 eV per atom and volumes by 1.7% on average. Its competing phases and elements may have used any of our builds. Put on one zero, their energies agreed within 0.13 meV per atom in nine of ten, but about one magnetic run in fifty ended in another state."}}, "run_times": {"relaxation_and_ground_state": ["The learned potential PET-MAD, first guess at the structure, which DFT may not use (24 atoms): 15 s on 4 vCPUs (Intel Xeon).", "r²SCAN+rVV10 single point, 8 runs (24 atoms): from 7 s (24 k-points) to 37 s (96 k-points) on 16 vCPUs, summing to 2.1 min.", "r²SCAN+rVV10 relaxation, 2 runs (24 atoms, 10 steps): 24 s (18 k-points) and 28 s (32 k-points) on 16 vCPUs (AMD EPYC).", "r²SCAN+rVV10 single point with band energies, 2 runs (24 atoms, 50 k-points): 20 s (bands at 45 k-points) and 56 s (bands at 135 k-points) on 16 vCPUs (AMD EPYC).", "r²SCAN+rVV10+SOC single point with band energies (24 atoms, 24 k-points, bands at 13 k-points): 35 s on 16 vCPUs (AMD EPYC).", "Together these used 79 vCPU-minutes."]}}